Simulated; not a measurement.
{"formula": "CsInH", "space_group": "R-3m", "property": "relaxed structure and formation energy", "method": {"name": "r²SCAN+rVV10", "program": "dft"}, "notes": ["A learned potential took the relaxation's first steps, and DFT finished it. No distortion of lower symmetry was looked for, except any that an order of spins or orbitals brings, so the crystal may be unstable against one.", "The hull is built from a list of measured and predicted phases of these elements, in the same method. Most of those were relaxed by a learned potential and then loosely by DFT, which in a few left the potential's cell as it was.", "The formation energy leaves out zero-point energy, which matters with so much hydrogen.", "The formation energy is relative to bcc Cs, fcc In and H₂ molecules.", "Our list of phases has no other structure of this formula, so none was compared."], "caution": "Some of these results are doubtful; see the notes after them.", "values": {"formation_energy_eV_per_atom": -0.292, "energy_above_hull_meV_per_atom": 0, "cohesive_energy_eV_per_atom": 2.21, "band_gap_eV": 0.0, "states_at_fermi_level_per_eV_per_atom": 0.02, "unenhanced_sommerfeld_coefficient_mJ_per_K2_per_mol_of_atoms": 0.05, "density_g_per_cm3": 4.53, "volume_Å3_per_atom": 30.41, "magnetic_order": "none", "dimensions_of_bonding": 3, "is_polar": false, "nearest_neighbours_Å": {"In–H": 1.91, "Cs–H": 3.04}, "neighbours": {"Cs": "4 H (3 at 3.04 and 1 at 3.17 Å) and 6 In (3 at 3.74 and 3 at 3.97 Å)", "In": "1 H at 1.91 Å, 3 In at 3.05 Å and 6 Cs (3 at 3.74 and 3 at 3.97 Å)", "H": "1 In at 1.91 Å and 4 Cs (3 at 3.04 and 1 at 3.17 Å) [HInCs₄ trigonal bipyramid]"}, "lowest_mixture_of_other_formulas": [{"formula": "CsInH2", "space_group": "Cmcm", "share_of_atoms": 0.533, "formation_energy_eV_per_atom": -0.266, "structure_is_by_analogy": true}, {"formula": "Cs2In3", "space_group": "I4/mmm", "share_of_atoms": 0.333, "formation_energy_eV_per_atom": -0.314, "structure_is_from": "the Materials Project"}, {"formula": "CsH", "space_group": "Pm-3m", "share_of_atoms": 0.133, "formation_energy_eV_per_atom": -0.3, "structure_is_from": "the Materials Project"}], "energy_above_that_mixture_meV_per_atom": -5}, "structure": {"cell": {"a": 5.248, "c": 22.951}, "sites": [["Cs", "6c", 0, 0, 0.1038], ["In", "6c", 0, 0, 0.3251], ["H", "6c", 0, 0, 0.2419]], "relaxed_in": "r²SCAN+rVV10", "before_relaxation": {"source": "a calculated one from the Alexandria database", "space_group": "R-3m", "cell": {"a": 5.332, "c": 23.277}, "sites": [["Cs", "6c", 0, 0, 0.1018], ["In", "6c", 0, 0, 0.3251], ["H", "6c", 0, 0, 0.2417]]}}, "notes_on_the_results": {"notes": ["The states at the Fermi level are averaged over about 0.1 eV. Its bands overlap so little that this average may be what gives it most of them, so they and the Sommerfeld coefficient are only rough.", "The CsH in the mixture lies 7 meV per atom below a measured form, which is in space group Fm-3m (COD 9008622).", "The relaxed crystal is itself among the listed phases, one from Alexandria.", "No moments survive from a start with parallel spins.", "It has no gap, as the valence and conduction bands overlap, by at least 0.06 eV.", "Its bands, in r²SCAN+rVV10, touch or overlap only slightly, and that functional can close a real gap."], "on_the_method": {"known_error": "On compounds with a large volume per atom in our tests, it missed measured formation enthalpies by 0.06 eV per atom and volumes by 1.7% on average. Its competing phases and elements may have used any of our builds. Put on one zero, their energies agreed within 0.13 meV per atom in nine of ten, but about one magnetic run in fifty ended in another state."}}, "run_times": {"relaxation_and_ground_state": ["The learned potential PET-MAD, first guess at the structure, which DFT may not use (6 atoms): 12 s on 4 vCPUs (AMD EPYC).", "r²SCAN+rVV10 single point, 4 runs (6 atoms): from 4 s (49 k-points, spin-polarised) to 8 s (196 k-points, spin-polarised, light settings) on 4 vCPUs (AMD EPYC), summing to 22 s.", "r²SCAN+rVV10 relaxation (6 atoms, 196 k-points, 5 steps): 11 s on 4 vCPUs (AMD EPYC).", "r²SCAN+rVV10 single point with band energies, 2 runs (6 atoms, 256 k-points): 5 s (bands at 150 k-points) and 14 s (bands at 522 k-points) on 16 vCPUs (AMD EPYC).", "r²SCAN+rVV10 single point with band energies (6 atoms, 256 k-points, bands at 13 k-points): 4 s on 4 vCPUs (AMD EPYC).", "Together these used 8.3 vCPU-minutes."]}}